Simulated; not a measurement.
{"formula": "CeZnAsN", "space_group": "R-3m", "property": "effective masses", "method": {"name": "r²SCAN without spin–orbit coupling or phonons, as the bare bands' conductivity masses, averaged over each edge's carriers at 300 K", "program": "The DFT code and BoltzTraP2 26.3.1"}, "notes": ["A carrier's mass is the harmonic mean over directions.", "The distance to the next band is the least at one k-point, among the states within 0.1 eV of the edge.", "Spin–orbit coupling splits a degenerate valence top, and can make the holes' density-of-states mass lighter.", "Coordinates of k are in the reciprocal axes of the conventional cell."], "caution": "Some of these results are doubtful; see the notes after them.", "values": {"electron_mass_mₑ": 3.8, "electron_masses_by_direction_mₑ": {"in the ab plane": 7.3, "along c": 1.9}, "electron_density_of_states_mass_mₑ": 3.5, "effective_density_of_conduction_states_at_300_K_per_cm3": 1.6e+20, "conduction_bottom_at": "Γ", "distance_to_the_next_conduction_band_eV": 0.16, "hole_mass_mₑ": 0.96, "hole_masses_by_direction_mₑ": {"in the ab plane": 0.67, "along c": 6.8}, "hole_density_of_states_mass_mₑ": 2.4, "effective_density_of_valence_states_at_300_K_per_cm3": 9.1e+19, "valence_top_at": "zone-boundary point k = (0, 0, 1.5)", "distance_to_the_next_valence_band_eV": 0.0}, "structure": {"cell": {"a": 4.004, "c": 31.461}, "sites": [["Ce", "6c", 0, 0, 0.1227], ["Zn", "6c", 0, 0, 0.3045], ["As", "6c", 0, 0, 0.3878], ["N", "6c", 0, 0, 0.1939]], "relaxed_in": "r²SCAN", "starting_structure": "a calculated one, made by putting other elements into a structure from the Materials Project or the Crystallography Open Database and relaxing it with the learned potential PET-OMat"}, "ground_state": {"method": "r²SCAN", "program": "dft", "energy_above_hull_meV_per_atom": 0, "magnetic_order": "none"}, "notes_on_the_results": {"notes": ["Two bands meet at the valence top, to within 5 meV.", "The gap of these bands, 0.39 eV, is well under HSE06's with spin–orbit coupling, 0.80, so their edges may be other states than the real ones, or have other shapes.", "The conduction band may be cerium's 4f, which r²SCAN misplaces.", "The remaining notes are on the crystal's structure and ground state.", "In r²SCAN, a gap as narrow as this crystal's is often half the real one, or less."], "on_the_method": {"known_error": "We have no test on bands as narrow as its electrons', whose masses depend strongly on the functional, and whose real carriers often hop as small polarons."}}, "run_times": {"this_property": ["r²SCAN single point with band energies, 5 runs (8 atoms, 169 k-points): from 14 s (bands at 1 k-point) to 31 s (bands at 140 k-points) on 4 vCPUs (Intel Xeon), summing to 1.9 min.", "r²SCAN single point with band energies, 2 runs (8 atoms, 169 k-points, bands at 320 k-points): 15 to 28 s each on 16 vCPUs (Intel Xeon).", "BoltzTraP2, band interpolation and Boltzmann transport (8 atoms, 12 bands, 343 irreducible k-points): 25 s on 4 vCPUs (Intel Xeon).", "Together these used 21 vCPU-minutes."]}}